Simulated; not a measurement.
{"step": "CH3OH* → CH2OH* + H*", "covered_by": "Cl*, 6 in the cell, or 6.0 a nm²", "face": "Rh(111)", "about": "Part of a network of reactions for the thermal atomic layer deposition of Rh on itself. The slab was cut from the crystal at rev-vdW-DF2's lattice (a = 3.811 Å), and is 6.6 Å thick, with its lowest 50% of atoms held. In rev-vdW-DF2's tests of this slab with Cl, CO and an adatom, a finer k-mesh than the energies' moved an energy of adsorption by up to 0.01 eV (0.6%), a wider cell (where the site was the same) by 0.04 eV (2.1%), and more held layers by 0.06 eV (3.0%), where the percentages are of those energies' mean size. The clean slab has no moment in rev-vdW-DF2, but r²SCAN+rVV10 has a magnetic state that is 3 meV an atom lower, which isn't used.", "method": "Plane-wave PAW DFT in our DFT code. rev-vdW-DF2 made the structures and vibrations, from starts that learned potentials proposed, and r²SCAN+rVV10, optB88-vdW and RPBE are single points on those structures. optB88-vdW is close kin to rev-vdW-DF2, so their agreement shows little. RPBE has no dispersion, so it binds large fragments too weakly, to the slab and to each other. A star marks what is adsorbed. Energies are electronic, with no zero-point energy unless they say so. PET-MAD ran with D3 dispersion. The slab is Rh64, with its lowest 32 atoms held, in a cell of 1.01 nm² by 22.5 Å, with a dipole correction. Its k-mesh is 2×2 shifted for structures and 3×3 shifted for energies, which are extrapolated from a Gaussian smearing of 0.2 eV. Each energy had a search for lower electronic states. rev-vdW-DF2's also tested for a magnet, and the other methods have spin only where it found one. In a bond or a structure the slab's atoms are marked (s) and the layer's (l), and z is from the slab's highest atom under the layer alone. Atoms count as bonded within 1.22 times the sum of their covalent radii plus 0.1 Å, and hollows of different stacking aren't told apart. Wavenumbers are with the slab held still, so by the reduced mass the stretch of a bond to one of its atoms is too low, by up to about half where that atom is much the lighter. The layer is held still too, so the stretch of a heavy atom's bond to one of its light atoms can be several times too low. The layer's copies are spectators, and whatever the equation names is added to them. Every structure has that same count, which stay whole on the slab but are arranged anew, and its energy is taken against the layer alone, as its own search arranged it, which needn't be the lowest way. What is added can squeeze the spectators into the rest of a small cell, which can cost more than on a wide face at this coverage. Only a metal atom that is added, bare or in a complex, may bond to spectators, and not if one of its ligands is their like. Any other bond to one counts as another species, and so as another step. Whether such a layer would form, or last at a process's temperature, isn't tested here. Each reactant and product is at its lowest found, in a cell of its own with the whole layer.", "the_layer_alone_in_rev-vdW-DF2": {"copies_by_their_bonds": {"Cl to 3 Rh": 4, "Cl to 2 Rh": 2}}, "search": "The learned potential PET-MAD began 18 scans and 40 guesses with the bonds half made, tried tops in 64 further arrangements of the spectators, and refined the lowest. DFT tried 3 of its lowest paths, and a lower one may exist. Moves between sites, of the spectators too, are taken to be faster than the step.", "known_errors": ["Against 15 barriers of small molecules on Ru, Rh, Ir and NiAl, derived from measurements (three are those of functionals that match molecular beams, one of them RPBE), the mean absolute error was 0.41 eV (46% of the mean size) in rev-vdW-DF2, 0.50 (55%) in r²SCAN+rVV10, 0.35 (39%) in optB88-vdW and 0.16 (18%) in RPBE. On average rev-vdW-DF2 put the 7 from the gas 0.56 eV (77%) too low, the 5 splittings on the surface 0.29 eV (31%) too low and the 3 recombinations 0.28 eV (22%) too high. In rev-vdW-DF2, 29 differences between them of over 0.2 eV (0.87 on average) were 58% off, and 86% had the right sign. So rev-vdW-DF2 missed our pass mark (0.2 eV and 25%, with differences under 50% off and 85% right in sign). RPBE met it. Trends between faces are barely tested. No measured case had a halogen, a precursor or a large ligand, or was on Mo or a silicide.", "That check is of clean faces. Among spectators only two values were checked, water's binding among O on Ru and CO's barrier to burning among O on Rh (with 0.44 of a layer, against the measured 0.5), and the mean absolute error was 0.18 eV (20% of the mean size) in rev-vdW-DF2, 0.33 (37%) in r²SCAN+rVV10, 0.18 (21%) in optB88-vdW and 0.27 (30%) in RPBE. These are too few for a pass.", "A lower arrangement may exist. A fragment that is no step's reactant has seldom had such a start.", "Of 161 random states and tops on covered faces, a search twice as long from another seed found one lower by over 0.1 eV for 29 (18%), by 1.12 eV at most, and only a higher one for 25. It found one for 1 of the 2 that had none.", "In 14 random cases with no spin in the narrower cells, VASP's r²SCAN+rVV10 gave the saddles' heights over their two ends within 0.008 eV of this program's on average (1.0% of their mean size), and 0.04 eV at worst."], "outcome": "The top is a saddle that was converged on DFT's forces, with a negative curvature along its mode. DFT relaxations from its two sides gave the structures before and after it. Those could stop at 0.05 eV/Å, so either may be a shelf and no true minimum.", "top_above_the_reactants_eV": {"covered": {"rev-vdW-DF2": 0.82, "r²SCAN+rVV10": 0.83, "optB88-vdW": 0.91, "RPBE": 1.02, "range": "0.20 eV, 22% of their mean size (0.09 eV without RPBE)"}, "clean": {"rev-vdW-DF2": 0.68, "r²SCAN+rVV10": 0.65, "optB88-vdW": 0.79, "RPBE": 0.89}}, "top_above_the_free_molecule_eV": {"covered": {"rev-vdW-DF2": 0.06, "r²SCAN+rVV10": -0.12, "optB88-vdW": 0.06, "RPBE": 1.02, "range": "1.14 eV, 362% of their mean size (0.18 eV without RPBE)", "signs": "differ"}, "clean": {"rev-vdW-DF2": 0.02, "r²SCAN+rVV10": -0.18, "optB88-vdW": 0.1, "RPBE": 0.86}}, "top_above_the_products_eV": {"covered": {"rev-vdW-DF2": 0.64, "r²SCAN+rVV10": 0.69, "optB88-vdW": 0.65, "RPBE": 0.58, "range": "0.11 eV, 17% of their mean size (0.05 eV without RPBE)"}, "clean": {"rev-vdW-DF2": 0.81, "r²SCAN+rVV10": 0.86, "optB88-vdW": 0.83, "RPBE": 0.78}}, "reaction_energy_eV": {"covered": {"rev-vdW-DF2": 0.17, "r²SCAN+rVV10": 0.15, "optB88-vdW": 0.27, "RPBE": 0.44, "range": "0.29 eV, 113% of their mean size (0.12 eV without RPBE)", "signs": "agree"}, "clean": {"rev-vdW-DF2": -0.13, "r²SCAN+rVV10": -0.22, "optB88-vdW": -0.04, "RPBE": 0.12}}, "rise_of_the_top_from_the_clean_face_eV": {"rev-vdW-DF2": 0.04, "r²SCAN+rVV10": 0.06, "optB88-vdW": -0.03, "RPBE": 0.16, "range": "0.19 eV, of values near zero (0.09 eV without RPBE)", "signs": "too near zero to tell"}, "rates": {"about": "By transition-state theory, at kT/h over the highest in free energy of the top and the two sides, with no tunnelling, diffusion or count of equivalent paths. Where two fragments meet, a constant is per site, and is to be multiplied by both coverages. The adsorbate's atoms vibrate harmonically on a rigid slab, with imaginary modes and those under 50 cm⁻¹ raised to that, which understates the entropy of what is loosely bound. They leave out the layer's own vibrations and the entropy of its arrangements.", "°C": [200, 300, 400], "forward": {"rev-vdW-DF2_zero_point_change_to_the_top_eV": -0.18, "rev-vdW-DF2_prefactor_over_the_top_at_300_°C_per_s": "1.3e+12", "log10_rate_constant_per_s": {"rev-vdW-DF2": [5.3, 6.5, 7.4], "r²SCAN+rVV10": [5.1, 6.3, 7.2], "optB88-vdW": [4.2, 5.6, 6.6], "RPBE": [3.1, 4.7, 5.8], "range": [2.2, 1.8, 1.6], "range_without_RPBE": [1.1, 0.9, 0.8]}}, "backward": {"rev-vdW-DF2_zero_point_change_to_the_top_eV": -0.03, "rev-vdW-DF2_prefactor_over_the_top_at_300_°C_per_s": "1.8e+13", "log10_rate_constant_per_s": {"rev-vdW-DF2": [6.7, 7.9, 8.7], "r²SCAN+rVV10": [6.2, 7.5, 8.4], "optB88-vdW": [6.6, 7.9, 8.7], "RPBE": [7.4, 8.5, 9.2], "range": [1.2, 1.0, 0.8], "range_without_RPBE": [0.5, 0.4, 0.3]}}, "from_the_gas": {"about": "Of an ideal gas that is trapped at every collision, and then either leaves or takes this step, on 15 sites a nm². It assumes a free way to where the path begins, which may be a ready hole in the layer, so the real chance may be orders of magnitude lower.", "collisions_per_site_and_s_at_10_Pa": [14000.0, 13000.0, 12000.0], "log10_chance_per_collision_if_the_way_in_is_free": {"rev-vdW-DF2": [-4.2, -4.1, -4.1], "r²SCAN+rVV10": [-2.2, -2.5, -2.7], "optB88-vdW": [-4.2, -4.2, -4.1], "RPBE": [-14.4, -12.6, -11.3], "range": [12.2, 10.1, 8.6], "range_without_RPBE": [2.0, 1.7, 1.4]}}}, "in_rev-vdW-DF2": {"apart": {"CH3OH*": "O to 1 Rh", "CH2OH*": "C to 1 Rh; O to 1 Rh", "H*": "H to 3 Rh"}, "along_the_path": {"before": {"eV_against_the_top_on_the_structures_mesh": -0.71, "parting_C1–H4_Å": 1.1, "bonded": "O to 1 Rh"}, "top": {"eV_against_the_top_on_the_structures_mesh": 0.0, "parting_C1–H4_Å": 1.53, "bonded": "C to 1 Rh; H to 1 Rh; O to 1 Rh"}, "after": {"eV_against_the_top_on_the_structures_mesh": -0.45, "parting_C1–H4_Å": 2.32, "bonded": "C to 1 Rh; H to 3 Rh; O to 1 Rh"}}, "at_the_top": {"bonds_to_the_slab_Å": {"C1–Rh(s)": [2.24], "H4–Rh(s)": [1.64], "O5–Rh(s)": [2.22]}, "own_bonds_Å": {"C1–H2": 1.1, "C1–H3": 1.1, "C1–O5": 1.42, "O5–H6": 1.01}, "bader_charge_e": 0.08, "bader_charges_e": {"C1": 0.35, "H2": 0.1, "H3": 0.07, "H4": 0.02, "O5": -1.05, "H6": 0.59}, "work_function_eV": {"the_layer_alone": 5.45, "with_it": 5.25}, "wavenumbers_cm-1": "900i 145 162 199 270 342 498 744 794 950 1100 1167 1281 1400 1821 2951 3025 3042", "to_the_nearest_spectators_Å": ["H6–Cl(l) 2.05", "H2–Cl(l) 2.81", "H4–Cl(l) 3.10"], "structure_Å": "C1 0.00 0.00 2.22; H2 -0.65 0.85 2.45; H3 0.79 -0.10 2.99; H4 1.22 0.06 1.30; O5 -0.77 -1.19 2.13; H6 -0.28 -2.01 2.44; Rh(s) 0.28 0.62 0.08; Rh(s) -1.04 -1.68 -0.02; Cl(l) 0.09 -4.03 2.36; Cl(l) -2.34 3.05 1.99; Cl(l) 3.70 1.79 2.00"}}, "doubts": ["The barrier to getting through the layer from the gas has no estimate here, and may be what limits this step."], "run_times": ["a search for a fragment's layers with the learned potential PET-MAD (80 atoms): 1,320 s on 16 vCPUs (AMD EPYC).", "anneals by molecular dynamics, and relaxations with a learned potential, and not DFT (70 atoms): 82 s on one shared H100.", "relaxations with a learned potential, and not DFT (70 atoms): 1 s on one shared H100.", "rev-vdW-DF2 relaxation of a slab in our DFT code, 4 runs (70 atoms): 43 to 54 s each on 16 vCPUs (AMD EPYC).", "rev-vdW-DF2 single point on a slab in our DFT code, with a search for lower electronic states, 3 runs (70 to 76 atoms): 22 to 937 s each on 16 vCPUs (AMD EPYC, Intel Xeon).", "a search for a fragment's poses with the learned potential PET-MAD (70 atoms): 238 s on 16 vCPUs (AMD EPYC).", "a search for a step's saddles with the learned potential PET-MAD, 2 runs (70 to 76 atoms): 1,145 to 1,252 s each on 16 vCPUs (AMD EPYC).", "a search for a fragment's poses among spectators with the learned potential PET-MAD (76 atoms): 412 s on 16 vCPUs (AMD EPYC).", "rev-vdW-DF2 search for a saddle and its ends in our DFT code, with the learned potential PET-MAD choosing the steps (76 atoms): 867 s on 16 vCPUs (AMD EPYC).", "r²SCAN+rVV10 single point on a slab in our DFT code, with a search for lower electronic states, 2 runs (70 to 76 atoms): 106 to 637 s each on 16 vCPUs (AMD EPYC, Intel Xeon).", "optB88-vdW single point on a slab in our DFT code, with a search for lower electronic states, 2 runs (70 to 76 atoms): 40 to 195 s each on 16 vCPUs (AMD EPYC, Intel Xeon).", "RPBE single point on a slab in our DFT code, with a search for lower electronic states, 2 runs (70 to 76 atoms): 27 to 96 s each on 16 vCPUs (AMD EPYC, Intel Xeon).", "rev-vdW-DF2 force constants of an adsorbate by finite differences in our DFT code (76 atoms): 471 s on 16 vCPUs (AMD EPYC)."]}